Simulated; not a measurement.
{"formula": "ZrIr0.5Pd0.5Ge", "space_group": "Pnma", "property": "random alloy", "of": {"alloy": "ZrIr1-xPdxGe", "x": 0.5}, "method": {"name": "r²SCAN on a special quasirandom cell of 60 atoms, at 0 K and without the entropy of mixing", "program": "The DFT code, and icet 4.0 for the arrangement", "known_error": "We have no test on such alloys, and in our tests on eight alloys of two metals, the mixing energy missed the measured or fitted one by 17 meV per atom on average, and by 48 in Cu–Au."}, "notes": ["Neither end member was found to have moments, and the cell was calculated without spin."], "structure": {"cell": {"a": 6.654, "b": 3.986, "c": 7.665}, "sites": [["Zr", "4c", 0.025, 0.25, 0.1857], [{"Ir": 0.5, "Pd": 0.5}, "4c", 0.1468, 0.25, 0.5646], ["Ge", "4c", 0.2622, 0.25, 0.8811]], "relaxed_in": "r²SCAN", "starting_structure": "one between the relaxed ZrIrGe and ZrPdGe, both begun in the structure of ZrIrGe, which is a calculated one from the Materials Project"}, "values": {"mixing_energy_meV_per_atom": 13.8, "interaction_parameter_eV_per_shared_site": 0.166, "formation_energy_eV_per_atom": -0.945, "density_g_per_cm3": 10.23, "volume_Å3_per_atom": 16.94, "volume_above_vegards_law_percent": -0.1}, "ground_state": {"method": "r²SCAN", "program": "dft", "energy_above_hull_meV_per_atom": 14}, "notes_on_the_results": {"notes": ["The mixing energy takes the end members on the cell's own k-points, and would be 13.7 meV per atom with them on their usual meshes. In our tests on small cells of metals, the k-points left errors of up to 4 meV per atom in the mixing energy.", "The structure is the supercell's average, in ZrIrGe's symmetry, and the atoms lie up to 0.07 Å from its sites. A learned potential took the relaxation's first steps, and DFT finished it.", "The formation energy is relative to ω-Zr (lower in r²SCAN than its usual form), fcc Ir, fcc Pd (ferromagnetic in r²SCAN, unlike the real metal; the moments lower that metal by about 10 meV per Pd atom) and diamond Ge."]}, "run_times": {"this_property": ["r²SCAN single point, 9 runs (12 atoms): from 11 s (168 k-points, light settings) to 40 s (168 k-points, spin-polarised, light settings) on 4 vCPUs (AMD EPYC), summing to 3.1 min.", "r²SCAN single point, 4 runs: from 10 s (12 atoms, 450 k-points) to 27 s (24 atoms, 96 k-points, spin-polarised, light settings) on 16 vCPUs (AMD EPYC), summing to 75 s.", "r²SCAN relaxation (12 atoms, 200 k-points, 7 steps): 14 s on 16 vCPUs (AMD EPYC).", "r²SCAN single point with band energies (12 atoms, 224 k-points, bands at 210 k-points): 13 s on 16 vCPUs (AMD EPYC).", "r²SCAN single point with density of states (12 atoms, 108 k-points, 864-point k-mesh for the density of states): 12 s on 16 vCPUs (AMD EPYC).", "r²SCAN+SOC single point with density of states (12 atoms, 108 k-points, 864-point k-mesh for the density of states): 39 s on 16 vCPUs (AMD EPYC).", "The learned potential PET-MAD, first guess at the structure, which DFT may not use (12 atoms): 12 s on 4 vCPUs (AMD EPYC).", "r²SCAN single point, 4 runs (12 atoms): from 15 s (168 k-points, light settings) to 27 s (168 k-points, spin-polarised, light settings) on 4 vCPUs (AMD EPYC), summing to 85 s.", "r²SCAN single point, 4 runs: from 13 s (12 atoms, 450 k-points) to 4.6 min (60 atoms, 120 k-points) on 16 vCPUs (AMD EPYC), summing to 6.1 min.", "r²SCAN relaxation, 2 runs: 14 s (12 atoms, 200 k-points, 5 steps) and 5.0 min (60 atoms, 48 k-points, 6 steps) on 16 vCPUs (AMD EPYC).", "r²SCAN single point with band energies, 2 runs (12 atoms, 224 k-points): 14 s (bands at 210 k-points) and 25 s (bands at 633 k-points) on 16 vCPUs (AMD EPYC).", "r²SCAN single point with band energies, 2 runs (12 atoms, 224 k-points): 23 s (bands at 32 k-points) and 25 s (bands at 27 k-points) on 4 vCPUs (AMD EPYC).", "The learned potential PET-MAD, relaxations of the shaken end members, with the choice of their supercell (60 atoms): 30 s on 4 vCPUs (AMD EPYC).", "icet and the learned potential PET-MAD, search for a special quasirandom structure, and its relaxation to start DFT from (60 atoms): 35 s on 4 vCPUs (AMD EPYC).", "Together these used 4.3 vCPU-hours.", "Of these, the runs added for a random alloy's supercell (methods run: r²SCAN, a learned potential) used 4.1 vCPU-hours.", "A calculation may also rest on runs that weren't added for it.", "Its runs, timed or not, include those on its pure end members."]}}